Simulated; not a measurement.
{"formula": "TbPO4", "space_group": "I4_1/amd", "property": "how the gap and the moments change with volume and pressure", "method": {"name": "a calculation under pressure, starting from the crystal as relaxed in rVV10", "program": "VASP 6.6.1", "run_in": "rVV10", "as_run": ["VASP calculated the response to pressure, in rVV10."], "in_general": "The crystal is held at 2% less and more volume, or 1% if its gap is narrow, with its shape and atoms relaxed, in the ground state's own method and magnetic order. The gap is that method's own, and not a hybrid's. No slope counts where the two sides differ widely, as when another band edge or spin state takes over. Our DFT code or VASP gives each cell's forces, stress, moments and levels. Our DFT code relaxes the atoms, and our own scripts do so for VASP, whose stress they correct for its cutoff. They also choose the cells and take differences.", "caveats": ["Our PAW files hold the 4f electrons of Tb in the core, as those of a trivalent ion, so its 4f moments and levels are left out unless a method treats that shell by name."]}, "structure": {"origin_choice": 2, "cell": {"a": 6.974, "c": 6.131}, "sites": [["Tb", "4a", 0, 0.75, 0.125], ["P", "4b", 0, 0.25, 0.375], ["O", "16h", 0, 0.0751, 0.2163]], "relaxed_in": "rVV10", "starting_structure": "a measured one from the Crystallography Open Database"}, "values": {"gap's_slope_with_the_logarithm_of_the_volume_in_eV": -7.71, "gap's_slope_with_pressure_in_meV_per_GPa": 54.2, "least_direct_gap's_slope_with_the_logarithm_of_the_volume_in_eV": -7.71, "growth_of_the_moments_for_1%_more_volume_in_%": null, "bulk_modulus_under_hydrostatic_pressure_in_GPa": 142}, "notes_on_the_results": {"notes": ["VASP calculated the response to pressure, in rVV10.", "Under pressure: with 2% less and more volume (steps of 0.02 in ln V), and the shape and atoms relaxed, the pressure changes by +3.02 and −2.68 GPa, which is a bulk modulus of 142 GPa. Each 1% of volume changes a by 0.41% and c by 0.18%.", "The rVV10 gap changes by +155 meV when squeezed and by −153 meV when stretched, so dE/d ln V is −7.71 eV and dE/dP is 54.2 meV per GPa.", "The gap stays direct, so the least direct gap has the same slope."]}, "run_times": {"this_calculation": ["The learned potential PET-OMat, finite-difference Hessian to precondition DFT's relaxation, 5 runs (12 atoms): 9 to 11 s each on 4 vCPUs (Intel Xeon), summing to 48 s.", "VASP, rVV10 relaxation in a fixed cell, 5 runs (12 atoms, 256 k-points): from 79 s (1 step) to 2.7 min (3 steps) on 16 vCPUs, summing to 9.4 min.", "VASP, rVV10 single point with band energies, 3 runs (12 atoms, 4×4×4 k-mesh, bands at 38 k-points): 35 to 49 s each on 16 vCPUs (AMD EPYC), summing to 2.2 min.", "Together these used 3.1 vCPU-hours."]}}